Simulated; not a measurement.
{"formula": "HgP2", "space_group": "R3m", "property": "Pockels effect", "method": {"name": "r²SCAN perturbation theory for χ⁽²⁾, the Raman tensors and the Born charges, and r²SCAN+rVV10 finite displacements for the vibrations at Γ, in a clamped cell at 0 K and at low optical frequency", "program": "The DFT code, with our own scripts for combining those by Veithen, Gonze and Ghosez's formula", "known_error": "In our tests on three crystals whose gaps in r²SCAN are under 1.5 eV, CdSe's r was 0.9 times the measured one, GaAs's 1.4 times, and CuCl's had the wrong sign."}, "notes": ["r is in Voigt's notation, with x along a and z along c. Symmetry gives the entries that aren't listed, and all change sign in the inverted crystal.", "Each largest value is over all polarisations of the light and directions of the field. The field's sense, which isn't given, is the one that makes r positive, and its parts' signs follow that.", "A field E changes the refractive index n by −n³rE/2.", "The tests that give the known error had no compound of Hg.", "The values leave out spin–orbit coupling.", "The remaining notes are on the crystal's structure and ground state.", "Without spin–orbit coupling, a narrow gap in r²SCAN+rVV10 of a compound of Sb, Te, Hg or Tl can be too wide as well as too narrow."], "caution": "The crystal's structure or ground state is in some doubt; see the notes after the results.", "values": {"largest_r_pm_per_V": 5.28, "largest_n3r_pm_per_V": 401, "largest_n3r_over_the_permittivity_along_the_field_pm_per_V": 22.6, "of_the_largest_r": {"light_polarised": "at θ = 62° from z and φ = 30° from x", "field": "at θ = 80° from z and φ = 30° from x", "electrons_part_pm_per_V": 4.67, "ions_part_pm_per_V": 0.61, "clamped_permittivity_along_the_field": 20.7, "vibrations_that_give_most": [{"frequency_cm-1": 25, "part_pm_per_V": 0.57, "kinetic_energy": "76% on P and 24% on Hg"}]}, "of_the_largest_n3r": {"light_polarised": "at θ = 75° from z and φ = 30° from x", "field": "at θ = 73° from z and φ = 30° from x", "refractive_index": 4.323, "r_pm_per_V": 4.97, "electrons_part_pm_per_V": 4.29, "ions_part_pm_per_V": 0.68, "vibrations_that_give_most": [{"frequency_cm-1": 25, "part_pm_per_V": 0.63, "kinetic_energy": "76% on P and 24% on Hg"}]}, "of_the_largest_n3r_over_the_permittivity": {"light_polarised": "at θ = 80° from z and φ = 30° from x", "field": "at θ = 37° from z and φ = 30° from x", "refractive_index": 4.382, "r_pm_per_V": 3.93, "electrons_part_pm_per_V": 3.44, "ions_part_pm_per_V": 0.49, "clamped_permittivity_along_the_field": 14.7, "vibrations_that_give_most": [{"frequency_cm-1": 25, "part_pm_per_V": 0.4, "kinetic_energy": "76% on P and 24% on Hg"}, {"frequency_cm-1": 64, "part_pm_per_V": 0.08, "kinetic_energy": "76% on P and 24% on Hg"}]}, "r_pm_per_V": {"r22": 3.46, "r51": -3.02, "r33": 2.23, "r13": -1.75}, "electrons_parts_pm_per_V": {"r22": 2.78, "r51": -2.91, "r33": 1.72, "r13": -1.64}, "ions_parts_pm_per_V": {"r22": 0.68, "r51": -0.11, "r33": 0.51, "r13": -0.11}, "refractive_indices_for_light_polarised": {"across c": 4.434, "along c": 3.322}}, "structure": {"cell": {"a": 3.263, "c": 22.164}, "sites": [["Hg", "3a", 0, 0, 0], ["P", "3a", 0, 0, 0.1975], ["P", "3a", 0, 0, 0.4753]], "relaxed_in": "r²SCAN+rVV10", "starting_structure": "a calculated one from the Alexandria database"}, "ground_state": {"method": "r²SCAN+rVV10", "program": "dft", "energy_above_hull_meV_per_atom": 41, "magnetic_order": "none"}, "notes_on_the_results": {"notes": ["The electrons' response keeps r²SCAN's own gap, which is about 1.0 eV on its k-mesh, though a mesh can miss the band edges. The cell is clamped, as above its acoustic resonances, so the part that a piezoelectric strain adds is left out.", "The remaining notes are on the crystal's structure and ground state.", "Another structure of this formula, one built by analogy with a form of CdP₂, in space group Pna2_1, lies 37 meV per atom below the crystal."]}, "run_times": {"this_property": ["r²SCAN DFPT Raman tensors and χ⁽²⁾ with their ground state (3 atoms, 7×7×7 k-mesh, 13×13×13 k-mesh for the density and further k-points of its own for the field's response): 2.9 min on 16 vCPUs (AMD EPYC).", "r²SCAN+rVV10 finite-difference Γ-point phonons with their ground state (3 atoms, 432 k-points): 14 s on 16 vCPUs (AMD EPYC).", "r²SCAN DFPT permittivity and Born charges with their ground state (3 atoms, 432 k-points, 4,000-point k-mesh for the density and further k-points of its own for the field's response): 1.9 min on 4 vCPUs (AMD EPYC).", "Together these used 57 vCPU-minutes."]}}